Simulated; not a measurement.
{"formula": "BaBiBSe4", "space_group": "C2/m", "property": "lattice thermal conductivity", "of": {"temperature_K": 300}, "method": {"name": "harmonic phonons by finite displacements in r²SCAN+rVV10", "program": "Our DFT code for the forces and phonopy 4.13 for the interpolation, with our own scripts for the force constants and sums", "known_error": "In our tests of r²SCAN, 11 of 136 crystals with a measured structure had an imaginary mode, and in 7 crystals whose lowest mode was at 20i to 73i cm⁻¹, VASP's lay within 9 cm⁻¹ of it."}, "notes": ["Wavevectors q are in the reciprocal axes of the conventional cell.", "The vibrations are calculated without spin–orbit coupling, which can shift them with such heavy atoms.", "The remaining notes are on the crystal's structure and ground state.", "Without spin–orbit coupling, the gap in r²SCAN+rVV10 of a compound of Pb, Bi or Po can be far wider than the real one, as it is in PbTe and Bi₂Te₃.", "With spin–orbit coupling a gap in r²SCAN+rVV10 is usually too narrow, so it needn't be nearer the real one than the gap without."], "caution": "Some of these results are doubtful; see the notes after them.", "values": {"conductivity_W_per_m_K": null}, "structure": {"cell": {"a": 15.423, "b": 6.567, "c": 7.9, "beta": 101.59}, "sites": [["Ba", "4i", 0.1836, 0, 0.1859], ["Bi", "4i", 0.456, 0, 0.2437], ["B", "4i", 0.1038, 0, 0.6499], ["Se", "4i", 0.032, 0, 0.8217], ["Se", "4i", 0.3419, 0, 0.9434], ["Se", "8j", 0.1399, 0.2546, 0.5622]], "relaxed_in": "r²SCAN+rVV10", "starting_structure": "a calculated one, made by putting other elements into a structure from the Materials Project or the Crystallography Open Database and relaxing it with the learned potential PET-OMat"}, "ground_state": {"method": "r²SCAN+rVV10", "program": "our DFT code", "energy_above_hull_meV_per_atom": 29, "magnetic_order": "none"}, "notes_on_the_results": {"notes": ["No conductivity was calculated, since the Boltzmann equation needs every phonon to be real.", "There are imaginary modes at 4 of the 6 wavevectors that were calculated. The lowest calculated mode is 46i cm⁻¹ at q = (1, 0, 1/2). It has 56% of its kinetic energy on Se and 35% on Bi, and moves the atoms mostly along b. Se moves furthest. So the crystal would distort at 0 K, unless zero-point motion prevents it. Heat can make such a structure stable, which harmonic phonons can't show."]}, "run_times": {"this_property": ["Our DFT code, r²SCAN+rVV10 single point, 108 runs: from 7 s (14 atoms, 64 k-points) to 85 s (28 atoms, 32 k-points) on 16 vCPUs, summing to 49 min.", "Our DFT code, r²SCAN DFPT permittivity and Born charges with their ground state (14 atoms, 48 k-points, further k-points of its own for the field's response): 55 s on 16 vCPUs (AMD EPYC).", "phonopy, phonon spectrum and thermal properties from given force constants (14 atoms): 4 s on 4 vCPUs (AMD EPYC).", "phonopy, phonon density of states from given force constants (14 atoms): 2 s on 4 vCPUs (AMD EPYC).", "Together these used 13 vCPU-hours."]}}